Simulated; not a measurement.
{"formula": "Hf(SeO4)2", "space_group": "P-3m1", "property": "large polarons", "method": {"name": "r²SCAN+rVV10, by Fröhlich's model and Feynman's solution of it, from the band masses, the Born charges and the vibrations at Γ, with the response to a field in r²SCAN", "program": "dft", "known_error": "In our tests on six simple semiconductors and halides, the electrons' coupling lay within 20% of the value that follows from measurements in five (listed by Devreese, arXiv:cond-mat/0004497) and was half of it in CuCl (whose measured phonon we took from memory), and holes, edges of d or f bands and compounds of Pb, Bi or Po weren't tested."}, "notes": ["Spin–orbit coupling is left out. Where an edge is made of the levels of Hf or Se, other than s levels, it can change that carrier's mass severalfold, and the other values change with the mass.", "Masses are in electron masses, at the polar phonons' energy from each band edge, and α is the Fröhlich coupling. The model leaves out short-range forces, which can trap a carrier whatever its α.", "Here k is in the reciprocal vectors of the cell that is given.", "The remaining notes are on the crystal's structure and ground state.", "The gap in r²SCAN+rVV10 is typically 20 to 30% too narrow, by our tests."], "caution": "Some of these results are doubtful; see the notes after them.", "structure": {"cell": {"a": 5.508, "c": 6.041}, "sites": [["Hf", "1a", 0, 0, 0], ["Se", "2d", "1/3", "2/3", 0.3022], ["O", "2d", "1/3", "2/3", 0.5655], ["O", "6i", 0.1741, 0.8259, 0.1965]], "relaxed_in": "r²SCAN+rVV10", "starting_structure": "a calculated one from the Alexandria database"}, "values": {"electron_frohlich_coupling": null, "electron_polaron_binding_meV": null, "electron_polaron_mass_m_e": null, "hole_frohlich_coupling": null, "hole_polaron_binding_meV": null, "hole_polaron_mass_m_e": null, "mean_longitudinal_polar_phonon_meV": null}, "ground_state": {"method": "r²SCAN+rVV10", "program": "dft", "energy_above_hull_meV_per_atom": 31, "magnetic_order": "none"}, "notes_on_the_results": {"notes": ["A vibration at Γ is imaginary, at 50i cm⁻¹, so the crystal would distort. That vibration's kinetic energy is 91% O.", "ε∞ is 3.16. What follows is for the undistorted crystal, and leaves out any vibration that stays imaginary with the long wave's own field. By the others, 1/ε∞ − 1/ε₀, as a mean over directions, is 0.212. The longitudinal polar modes that screen most lie between 32 and 129 meV. One mean stands for them only roughly. Of all this, only ε∞ counts as a value.", "Electrons, at Γ: the conductivity mass is 0.55, and α uses ⟨√m⟩² = 0.59. Summed over the polar modes, α is 2.49, and with a mean phonon of 63 meV the length √(ħ/2mω) is 10.2 Å. The polaron is bound by 162 meV, and its mass is 0.96. None of these numbers for the electrons counts as a value, since the crystal would distort.", "Holes, at a point near k = (0, 0.13, 0.14): the conductivity mass is 4.7, and α uses ⟨√m⟩² = 7.1. Summed over the polar modes, α is 8.79, and with a mean phonon of 63 meV the length √(ħ/2mω) is 2.9 Å. The polaron is bound by 700 meV, and its mass is 620. With the band's anisotropy, the coupling is taken to add to the polaron's mass as α = 10.30 would in a round band. By direction and band, the masses run from about 3.4 to 19 or more, so one mass stands for them only roughly. The polaron's binding and mass are unsure, since so strongly coupled a carrier may well trap itself and hop, which a large polaron's model doesn't describe. None of these numbers for the holes counts as a value, since the crystal would distort."]}, "run_times": {"this_property": ["r²SCAN+rVV10 finite-difference Γ-point phonons with their ground state (11 atoms, 4×4×4 k-mesh): 31 s on 16 vCPUs (Intel Xeon).", "r²SCAN DFPT permittivity and Born charges with their ground state (11 atoms, 4×4×4 k-mesh, further k-points of its own for the field's response): 13 s on 16 vCPUs (Intel Xeon).", "r²SCAN+rVV10 single point with band energies, 2 runs (11 atoms, 4×4×4 k-mesh): 11 s (bands at 1 k-point) and 15 s (bands at 56 k-points) on 4 vCPUs (Intel Xeon).", "r²SCAN+rVV10 single point with band energies (11 atoms, 4×4×4 k-mesh, bands at 197 k-points): 11 s on 16 vCPUs (Intel Xeon).", "Together these used 16 vCPU-minutes."]}}